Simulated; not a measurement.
{"formula": "SnS", "space_group": "Pnma", "property": "effective masses", "method": {"name": "r²SCAN+rVV10 without spin–orbit coupling or phonons, as the bare bands' conductivity masses, averaged over each edge's carriers at 300 K", "program": "The DFT code and BoltzTraP2 26.3.1", "known_error": "In our tests against HSE06 with spin–orbit coupling, r²SCAN's mean masses were 8% off for the electrons of 12 semiconductors and 13% off for the holes of nine, which were mostly too light."}, "notes": ["The layers lie in the bc plane.", "A carrier's mass is the harmonic mean over directions.", "The distance to the next band is the least at one k-point, among the states within 0.1 eV of the edge.", "Spin–orbit coupling on its heavy atoms can change the masses markedly.", "Coordinates of k are in the reciprocal axes of the conventional cell."], "caution": "The crystal's structure or ground state is in some doubt; see the notes after the results.", "structure": {"cell": {"a": 11.177, "b": 3.956, "c": 4.444}, "sites": [["Sn", "4c", 0.1186, 0.25, 0.1289], ["S", "4c", 0.3501, 0.25, 0.0154]], "relaxed_in": "r²SCAN+rVV10", "starting_structure": "a measured one from the Crystallography Open Database"}, "values": {"electron_mass_mₑ": 0.26, "electron_masses_by_direction_mₑ": {"along b": 0.18, "along c": 0.23, "along a": 0.55}, "electron_mass_within_layers_mₑ": 0.2, "electron_density_of_states_mass_mₑ": 0.46, "effective_density_of_conduction_states_at_300_K_per_cm3": 7.7e+18, "conduction_bottom_at": "near k = (0, 0.32, 0)", "distance_to_the_next_conduction_band_eV": 0.72, "hole_mass_mₑ": 0.48, "hole_masses_by_direction_mₑ": {"along b": 0.32, "along c": 0.35, "along a": 3.6}, "hole_mass_within_layers_mₑ": 0.33, "hole_density_of_states_mass_mₑ": 1.1, "effective_density_of_valence_states_at_300_K_per_cm3": 3e+19, "valence_top_at": "near k = (0, 0, 0.46)", "distance_to_the_next_valence_band_eV": 0.0}, "measured": ["The measured hole mass is 1 mₑ, along a, at room temperature, by infrared measurements, on a single crystal (quoted by Guo et al., arXiv:1505.02601, 2015). In this crystal's measurements the axes have been renamed where needed, so that a, b and c should be those of about 11.20, 3.99 and 4.33 Å. The papers and the calculated cell may name them otherwise.", "Measured: electron mass 0.45 m_e (orthorhombic, density-of-states).", "Measured: electron mass 0.45 m_e (density-of-states, approximate).", "Measured: hole mass 0.95 m_e (orthorhombic, density-of-states).", "Measured: hole mass 0.2 m_e (orthorhombic, single crystal, in the basal plane, infrared free-carrier reflection)."], "ground_state": {"method": "r²SCAN+rVV10", "program": "dft", "energy_above_hull_meV_per_atom": 0, "magnetic_order": "none"}, "notes_on_the_results": {"notes": ["The remaining notes are on the crystal's structure and ground state.", "At its size, the gap in r²SCAN+rVV10 is typically 20 to 40% too narrow, by our tests, and can be under half the real one."]}, "run_times": {"this_property": ["r²SCAN+rVV10 single point with band energies, 2 runs (8 atoms, 50 k-points): 9 s (bands at 60 k-points) and 10 s (bands at 2 k-points) on 4 vCPUs.", "r²SCAN+rVV10 single point with band energies, 5 runs (8 atoms, 50 k-points): from 8 s (bands at 260 k-points) to 28 s (bands at 320 k-points) on 16 vCPUs, summing to 74 s.", "BoltzTraP2, band interpolation and Boltzmann transport (8 atoms, 4 bands, 767 irreducible k-points): 38 s on 4 vCPUs (AMD EPYC).", "Together these used 24 vCPU-minutes."]}}